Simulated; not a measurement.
{"formula": "Sc2IrO6", "space_group": "P4_2/mnm", "property": "magnetic ground state among collinear orders", "method": {"name": "r²SCAN", "program": "dft", "known_error": "On insulators without a U in our tests, it told rightly whether a magnet has a net moment or is an antiferromagnet in 124 of 135, missed measured ordered moments by 0.4 μB on average, and gave an order to 9 of 22 that really have none. Its competing phases and elements may have used one too. Put on one zero, their energies agreed within 0.13 meV per atom in nine of ten, but about one magnetic run in fifty ended in another state."}, "notes": ["The moments are spins alone, and a site's is that within a sphere whose radius is about 0.4 of its atom's shortest bond. That holds only a third to three quarters of a 4d or 5d ion's spin.", "A label such as O1 counts that element's sites, in the structure's order.", "The values with spin–orbit coupling rest on a further run, with no atom moved and the spins started along c. All the others leave it out.", "The ground state's band edges weren't searched for again with spin–orbit coupling, so its gap with that may be too wide. The ground state's two gaps alone don't show whether spin–orbit coupling has inverted the bands.", "The magnetic orders were compared without spin–orbit coupling, which is strong on Ir, and can change which is lowest."], "caution": "Some of these results are doubtful; see the notes after them.", "structure": {"cell": {"a": 4.741, "c": 9.351}, "sites": [["Sc", "4e", 0, 0, 0.3332], ["Ir", "2a", 0, 0, 0], ["O", "4f", 0.2887, 0.2887, 0], ["O", "8j", 0.3097, 0.3097, 0.3467]], "relaxed_in": "r²SCAN", "starting_structure": "a calculated one from the Alexandria database"}, "values": {"magnetic_order": "antiferromagnetic", "kind_of_order_is_decided_in_this_method": true, "net_moment_μB_per_formula_unit": 0.0, "site_moments_μB": {"Ir": [1.1, -1.1], "O1": [0.13, -0.13], "O2": [0.17, -0.17]}, "with_spin_orbit": {"sizes_of_spin_moments_μB": {"Ir": 1.02, "O": 0.14}}, "without_it_on_the_same_k_points": {"sizes_of_spin_moments_μB": {"Ir": 1.1, "O": 0.16}}, "list_of_orders": [{"order": "the ground state's order (spins opposed in all of the Ir–Ir pairs at 4.74 Å and half at 5.76 Å)", "energy_meV_per_magnetic_atom": -65}, {"order": "spins opposed in half of the Ir–Ir pairs at 4.74 Å and half at 5.76 Å", "energy_meV_per_magnetic_atom": -47}, {"order": "spins opposed in none of the Ir–Ir pairs at 4.74 Å and all at 5.76 Å", "energy_meV_per_magnetic_atom": -8.2}, {"order": "spins opposed in none of the Ir–Ir pairs at 4.74 Å and half at 5.76 Å", "energy_meV_per_magnetic_atom": -4.4}, {"order": "parallel spins", "energy_meV_per_magnetic_atom": 0}]}, "ground_state": {"method": "r²SCAN", "program": "dft", "energy_above_hull_meV_per_atom": 47}, "notes_on_the_results": {"notes": ["By their coarse meshes of k-points, the list's energies can be several meV off.", "Spins are opposed in all of the Ir–Ir pairs at 4.74 Å and in half at 5.75 Å. The spins form alternating (110) layers, 3.4 Å apart.", "This is the lowest state found from six collinear starts. The list's distances and energies, per Ir, are from rougher runs with fewer k-points, on the structure relaxed from parallel spins. With the two compared states relaxed and with the full k-points, this state lies 67 meV per Ir below parallel spins. The list leaves out the state without moments, which lies at +352.", "Without a U, the gap in r²SCAN of a compound with moments on an open d shell can be several times too narrow."]}}